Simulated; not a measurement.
{"formula": "V2CrFe", "space_group": "P4/mmm", "property": "optical response and colour of a metal", "method": {"name": "r²SCAN", "program": "dft", "known_error": "In our tests on 21 metals, its reflectance near 633 nm missed the measured one by 4 percentage points in the median, but by 19 to 28 in copper, TiN and AuAl₂, and in an earlier test by 38 in VN."}, "notes": ["The spectrum is that of independent particles, without local fields or spin–orbit coupling. The free electrons' damping isn't calculated, but taken as 0.1 eV. The transitions between bands are smeared by 0.1 eV, and their lifetimes, which would smooth peaks and dips, are left out.", "A reflectance is a flat surface's at normal incidence, and the colour is that of its mirror reflection in daylight. They and ε are means over polarisations. The film is free-standing and has that mean ε, and the sunlight is AM1.5G. The sphere is far smaller than the wavelength, and a value for a range is a mean over photon energy. The dip is the lowest clear local minimum from 390 to 750 nm, and its place is only rough.", "These are the figures of the magnetic order that is given, and can change much with that order. The plasma energy and colour can be far off if the moments are false.", "The lowest plasmon is taken as the first energy at which ε₁ rises through zero with an ε₂ under 2, or under 5 if that zero is sharp. The strongest peak of energy loss can lie far higher. Over 8 eV ε₁ often grazes zero, so the plasmon can be many eV wide, and another zero could have counted. Its energy hasn't been tested against measurement.", "The remaining notes are on the crystal's structure and ground state.", "r²SCAN can give a metal moments that are too large, or that the real one lacks, and can choose the wrong order."], "values": {"unscreened_plasma_energy_of_free_electrons_eV": 4.32, "least_unscreened_plasma_energy_over_polarisations_eV": 4.2, "polarisation_of_plasmon_and_onset": "none, as they are those of the mean ε", "lowest_plasmon_eV": 16.15, "interband_onset_eV": null, "reflectance_percent": {"450 nm": 56, "550 nm": 54, "633 nm": 53, "650 nm": 53}, "permittivity_at_633_nm": {"ε1": 9.7, "ε2": 26}, "dip_in_reflectance": {"wavelength_nm": 630, "reflectance_percent": 53}, "interband_ε2": {"0.5 eV": 35, "0.75 eV": 34, "1 eV": 36, "1.25 eV": 29, "1.5 eV": 28, "2 eV": 25, "3 eV": 28, "5 eV": 9.9}, "colour_CIELAB": {"L*": 78, "a*": 0, "b*": -2, "C*": 2}, "sunlight_absorbed_by_an_opaque_piece_percent": 43, "daylight_through_a_10_nm_film_percent": 16, "width_of_hyperbolic_range_eV": 0.0, "absorption_of_a_small_sphere_in_water_um2_per_um3": {"400 to 700 nm": 8.3, "700 to 1350 nm": 4.2}, "mean_interband_ε2_from_800_to_2500_nm": 32}, "structure": {"cell": {"a": 2.954, "c": 5.816}, "sites": [["V", "2g", 0, 0, 0.2502], ["Cr", "1c", 0.5, 0.5, 0], ["Fe", "1d", 0.5, 0.5, 0.5]], "relaxed_in": "r²SCAN", "starting_structure": "a calculated one from the Open Quantum Materials Database"}, "ground_state": {"method": "r²SCAN", "program": "dft", "energy_above_hull_meV_per_atom": 0, "magnetic_order": "ferrimagnetic"}, "notes_on_the_results": {"notes": ["The free electrons' plasma energy is 4.32 eV (4.4 across c and 4.2 along c). The mean ε₁ first rises through zero at 0.75 eV, but with an ε₂ of 39 that is too damped to count as a plasmon. The lowest zero that is sharp, or has little loss, is the plasmon at 16.15 eV.", "Up to 8 eV, the mean ε₂ of the transitions between bands has a local peak of 4.2 at 7.4 eV. It is already over 1 at 0.3 eV, the lowest energy that is looked at, so no onset is given. A clear window, in which it stays under 1 just above the plasmon, is looked for only where the plasmon lies under 5 eV.", "At 633 nm, depending on the polarisation, it reflects 55% across c and 49% along c, a contrast of 6 points.", "The absorption of a small sphere of it in water has no strong, clear peak between 0.5 and 5 eV, but rises to 41 μm² per μm³ by 5 eV. The sphere's plasmon needs ε₁ near −3.5 and a small ε₂.", "From 1.02 eV to 1.44 eV, ε₁ is negative for one polarisation and positive for another, and that is the widest of several such stretches. But to count as hyperbolic it has to be larger in size than ε₂ in both, and no such range is 0.05 eV wide. Within that stretch it comes nearest at 1.16 eV, where ε is 10 + 29i across c and −5.1 + 39i along c."]}, "run_times": {"this_property": ["r²SCAN single point with independent-particle optics (4 atoms, 3,872 k-points, 968-point k-mesh for the optics, 67 bands, k·p interpolation between the k-points, spin-polarised): 64 s on 4 vCPUs (Intel Xeon)."]}}